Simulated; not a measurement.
{"formula": "C12H18ClNO2", "space_group": "P2_1", "property": "spin–orbit splittings at the band edges", "method": {"name": "r²SCAN with spin–orbit coupling", "program": "dft", "known_error": "In our tests on 11 semiconductors with no atom heavier than tellurium, r²SCAN's split-off energies were typically 5% under the measured ones (in Carrier and Wei, arXiv:cond-mat/0403409), while its gaps are usually too narrow, and its spin splittings have had only one test against measurement (Sakano et al., arXiv:1205.3005)."}, "notes": ["The bands, and so the gap, were made self-consistent with spin–orbit coupling, with no atom moved.", "Coordinates of k are in the reciprocal axes of the conventional cell.", "The remaining notes are on the crystal's structure and ground state.", "In a crystal of molecules, the gap in r²SCAN+rVV10 was typically 35 to 45% narrower than by G₀W₀ in our tests."], "caution": "The crystal's structure or ground state is in some doubt; see the notes after the results.", "structure": {"cell": {"a": 9.416, "b": 5.472, "c": 12.491, "beta": 104.82}, "sites": [["C", "2a", 0.0222, 0, 0.2498], ["C", "2a", 0.0425, 0.3311, 0.3933], ["C", "2a", 0.1118, 0.0999, 0.3605], ["C", "2a", 0.2538, 0.0322, 0.8606], ["C", "2a", 0.2252, 0.1287, 0.956], ["C", "2a", 0.3437, 0.1572, 0.8064], ["C", "2a", 0.2746, 0.1354, 0.3607], ["C", "2a", 0.2878, 0.3512, -0.0018], ["C", "2a", 0.2587, 0.4644, 0.0995], ["C", "2a", 0.2969, 0.3448, 0.2876], ["C", "2a", 0.4054, 0.3793, 0.8479], ["C", "2a", 0.3783, 0.4746, 0.9438], ["H", "2a", 0.0702, 0.7923, 0.604], ["H", "2a", 0.0098, 0.1356, 0.1839], ["H", "2a", 0.0874, 0.4497, 0.7436], ["H", "2a", 0.0386, 0.477, 0.3327], ["H", "2a", 0.0738, 0.8382, 0.225], ["H", "2a", 0.1019, 0.4017, 0.4742], ["H", "2a", 0.1147, 0.9586, 0.4234], ["H", "2a", 0.2072, 0.8582, 0.8283], ["H", "2a", 0.1562, 0.0299, -0.0011], ["H", "2a", 0.1488, 0.5462, 0.0827], ["H", "2a", 0.3659, 0.0781, 0.7327], ["H", "2a", 0.3157, 0.9666, 0.3331], ["H", "2a", 0.3383, 0.3505, 0.5064], ["H", "2a", 0.3523, 0.0408, 0.526], ["H", "2a", 0.3395, 0.6046, 0.134], ["H", "2a", 0.4747, 0.4789, 0.8058], ["H", "2a", 0.4285, 0.6456, 0.9772], ["H", "2a", 0.4742, 0.1928, 0.4723], ["O", "2a", 0.2632, 0.275, 0.1819], ["O", "2a", 0.3347, 0.5485, 0.3208], ["N", "2a", 0.3643, 0.1853, 0.4748], ["Cl", "2a", 0.3443, 0.6873, 0.5956]], "relaxed_in": "r²SCAN+rVV10", "starting_structure": "a measured one from the Crystallography Open Database"}, "values": {"r²SCAN_gap_without_the_coupling_eV": 4.43, "r²SCAN_gap_with_the_coupling_eV": 4.43, "valence_top_at": "near k = (0.5, 0.46, 0)", "conduction_bottom_at": "Γ", "valence_spin_splitting_meV": 1, "conduction_spin_splitting_meV": 0, "conduction_spin_splitting_coefficient_α_eV_Å": "under 0.05"}, "ground_state": {"method": "r²SCAN+rVV10", "program": "dft", "energy_above_hull_meV_per_atom": 136, "magnetic_order": "none"}, "notes_on_the_results": {"notes": ["Without the coupling, neither edge is a threefold level that lies clear of the other bands, so no split-off energy is given.", "Spins at the valence edge: the band's two branches lie within 1 meV of each other. The edge lies 0.048 Å⁻¹ from the zone-boundary point k = (0.5, 0.5, 0), where time reversal makes them meet, and 11 meV higher than the band there. That is more than the splitting, so the edge has been moved by something else, and no linear coefficient describes it.", "Spins at the conduction edge: the band's two branches lie within 1 meV of each other. Near Γ they have no splitting that is linear in k, or one with a coefficient under 0.05 eV Å.", "The remaining notes are on the crystal's structure and ground state.", "The crystal's relaxation moved far from the starting structure.", "Its volume ends 9% smaller than in the measured structure from which it began. The calculation leaves out thermal and zero-point expansion."]}, "run_times": {"this_property": ["r²SCAN single point, 2 runs (68 atoms): 15 s (18 k-points) and 23 s (60 k-points) on 16 vCPUs.", "r²SCAN single point with band energies, 3 runs (68 atoms, 18 k-points): from 12 s (bands at 26 k-points) to 31 s (bands at 56 k-points) on 16 vCPUs (AMD EPYC), summing to 57 s.", "r²SCAN+SOC single point with band energies (68 atoms, 18 k-points, with a search for the band edges over many further k-points): 4.3 min on 16 vCPUs (Intel Xeon).", "Together these used 94 vCPU-minutes."]}}